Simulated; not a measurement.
{"formula": "PuCo2Si2", "space_group": "I4/mmm", "property": "electric field gradients and quadrupole couplings", "method": {"name": "r²SCAN", "program": "dft", "known_error": "In our tests on 74 crystals, none a known magnet or with a U, 83 quadrupole couplings lay typically 10% from the measured ones, but small ones can be far off, and in four salts with nearly degenerate d orbitals Fe's Mössbauer splittings were mostly 1.6 to 3 times too large."}, "notes": ["The gradients are for atoms at rest. Vzz is the tensor's principal value of largest size. A coupling is the size of eQVzz/h, for the isotope's tabulated quadrupole moment Q (Stone, IAEA, INDC(NDS)-0833, 2021).", "Spin–orbit coupling is left out, which can move the gradients at and beside Pu. In our tests it moved some heavy elements' by next to nothing, and Bi's in Bi₂Se₃ by over half.", "The gradients are those of the magnetic state, whose order, uneven filling of the orbitals or slight distortion can give a site a gradient or an asymmetry that the structure's symmetry forbids. Where it makes a site's atoms differ, the largest is given. An NQR line leaves out the hyperfine field of that order, which would split it.", "The remaining notes are on the crystal's structure and ground state.", "A partly filled 5f shell has several states in r²SCAN, and a calculation can end in one that is up to 0.1 eV per atom above the lowest, with another gap and another ranking of the magnetic orders. In our tests, r²SCAN's volumes for metals with moments on plutonium ran from 6% too small to 10% too large.", "The ground state's moments on plutonium are the spins alone, without the orbital moments that spin–orbit coupling brings. The real moments on plutonium, and their order, may be quite different, and in many such metals they vanish.", "DFT can miss strong correlation in the 5f bands of plutonium, so the real states at the Fermi level may be quite different.", "r²SCAN can give a metal moments that are too large, or that the real one lacks, and can choose the wrong order."], "caution": "Some of these results are doubtful; see the notes after them.", "structure": {"cell": {"a": 3.834, "c": 9.977}, "sites": [["Pu", "2a", 0, 0, 0], ["Co", "4d", 0, 0.5, 0.25], ["Si", "4e", 0, 0, 0.3688]], "relaxed_in": "r²SCAN", "starting_structure": "a calculated one from the Materials Project"}, "values": {"sites": {"Pu": {"Vzz_1e21_V_per_m2": null}, "Co": {"Vzz_1e21_V_per_m2": -4.28, "asymmetry": 0.0, "Vzz_axis": "along c", "isotope": "59Co", "quadrupole_coupling_size_MHz": 43.5, "highest_NQR_line_MHz": 9.31}, "Si": {"Vzz_1e21_V_per_m2": 2.44, "asymmetry": 0.0}}}, "ground_state": {"method": "r²SCAN", "program": "dft", "energy_above_hull_meV_per_atom": 0, "magnetic_order": "antiferromagnetic"}, "notes_on_the_results": {"notes": ["In 10²¹ V/m², Vzz comes out as −5.56 (asymmetry 0.00) at Pu. That isn't given as a value, since the f shell may be partly filled, and this calculation can't be relied on for which of its orbitals are filled.", "By Löwdin's projections, Co's d orbitals hold 7.96 electrons, and dxy + dx²−y² − (dxz + dyz)/2 − dz² is −0.12, with z along the axis of Vzz. These counts move charge from anions to cations, so they compare only between sites with like neighbours, and to about 0.03 electron. A positive imbalance makes Vzz more positive, but uneven p orbitals, which aren't counted, often outweigh it.", "At Si, a coarser mesh of k-points may change the gradient by up to a quarter, or by 0.04 × 10²¹ V/m² where it is small.", "The remaining notes are on the crystal's structure and ground state.", "Learned potentials relaxed some other structures of this formula and put them higher, and DFT didn't calculate them, so one may still be lower."]}, "run_times": {"this_property": ["r²SCAN single point with electric field gradients, 2 runs (10 atoms, spin-polarised): 38 s (1,296 k-points) and 61 s (2,700 k-points) on 16 vCPUs (AMD EPYC).", "r²SCAN single point (10 atoms, 588 k-points, spin-polarised): 62 s on 4 vCPUs (AMD EPYC).", "Together these used 31 vCPU-minutes."]}}